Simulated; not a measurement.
{"formula": "Cu5AuZn4", "space_group": "P4/mmm", "property": "relaxed structure and formation energy", "method": {"name": "r²SCAN", "program": "dft", "known_error": "On alloys and other crystals with few anions or none in our tests, it missed measured formation enthalpies by 0.05 eV per atom and volumes by 1.5% on average. Its competing phases and elements may have used any of our builds. Put on one zero, their energies agreed within 0.13 meV per atom in nine of ten, but about one magnetic run in fifty ended in another state."}, "notes": ["A learned potential took the relaxation's first steps, and DFT finished it. No distortion of lower symmetry was looked for, except any that an order of spins or orbitals brings, so the crystal may be unstable against one.", "The values with spin–orbit coupling rest on a further run, with no atom moved. All the others leave it out.", "The hull is built from a list of measured and predicted phases of these elements, in the same method. Most of those were relaxed by a learned potential and then loosely by DFT, which in a few left the potential's cell as it was.", "In our tests the cohesive energies of 22 transition metals missed by 0.4 eV per atom on average, and a compound carries its elements' errors in proportion.", "The states at the Fermi level are averaged over about 0.1 eV.", "A label such as Cu1 counts that element's sites, in the structure's order.", "The formation energy is relative to fcc Cu, fcc Au and hcp Zn.", "Our list of phases has no other structure of this formula, so none was compared."], "values": {"formation_energy_eV_per_atom": -0.096, "energy_above_hull_meV_per_atom": 25, "cohesive_energy_eV_per_atom": 2.97, "band_gap_eV": 0.0, "states_at_fermi_level_per_eV_per_atom": 0.25, "unenhanced_sommerfeld_coefficient_mJ_per_K2_per_mol_of_atoms": 0.58, "density_g_per_cm3": 10.03, "volume_Å3_per_atom": 12.85, "magnetic_order": "none", "formation_energy_with_spin_orbit_eV_per_atom": -0.098, "band_gap_with_spin_orbit_eV": 0.0, "states_at_fermi_level_with_spin_orbit_per_eV_per_atom": 0.25, "dimensions_of_bonding": 3, "is_polar": false, "nearest_neighbours_Å": {"Cu–Zn": 2.51, "Cu–Au": 2.68}, "neighbours": {"Cu1": "8 Zn at 2.53 Å and 6 Cu (2 at 2.84 and 4 at 2.96 Å)", "Cu2": "8 Zn at 2.53 Å and 6 Cu (1 at 2.80, 1 at 2.84 and 4 at 2.96 Å)", "Cu3": "4 Zn at 2.51 Å, 4 Au at 2.68 Å and 5 Cu (1 at 2.80 and 4 at 2.96 Å)", "Au": "8 Cu at 2.68 Å, 4 Au at 2.96 Å and 2 Zn at 3.05 Å", "Zn1": "8 Cu at 2.53 Å and 6 Zn (2 at 2.84 and 4 at 2.96 Å)", "Zn2": "8 Cu (4 at 2.51 and 4 at 2.53 Å), 5 Zn (1 at 2.84 and 4 at 2.96 Å) and 1 Au at 3.05 Å"}, "lowest_mixture_of_other_formulas": [{"formula": "Cu3Zn", "space_group": "Pm-3m", "share_of_atoms": 0.463, "formation_energy_eV_per_atom": -0.076, "structure_is_by_analogy": true}, {"formula": "CuAuZn2", "space_group": "I-4m2", "share_of_atoms": 0.4, "formation_energy_eV_per_atom": -0.172, "structure_is_from": "Alexandria"}, {"formula": "Cu5Zn8", "space_group": "I-43m", "share_of_atoms": 0.137, "formation_energy_eV_per_atom": -0.126, "structure_is_from": "the Materials Project"}], "energy_above_that_mixture_meV_per_atom": 25}, "structure": {"cell": {"a": 2.964, "c": 14.626}, "sites": [["Cu", "1a", 0, 0, 0], ["Cu", "2g", 0, 0, 0.1945], ["Cu", "2g", 0, 0, 0.3858], ["Au", "1d", 0.5, 0.5, 0.5], ["Zn", "2h", 0.5, 0.5, 0.0971], ["Zn", "2h", 0.5, 0.5, 0.2914]], "relaxed_in": "r²SCAN", "before_relaxation": {"source": "a calculated one from the Alexandria database", "space_group": "P4/mmm", "cell": {"a": 3.009, "c": 14.835}, "sites": [["Cu", "1a", 0, 0, 0], ["Cu", "2g", 0, 0, 0.1946], ["Cu", "2g", 0, 0, 0.3863], ["Au", "1d", 0.5, 0.5, 0.5], ["Zn", "2h", 0.5, 0.5, 0.0968], ["Zn", "2h", 0.5, 0.5, 0.2916]]}}, "notes_on_the_results": {"notes": ["The CuAuZn₂ in the mixture lies 15 meV per atom below a measured form, which is in space group Fm-3m (COD 1510118).", "No lower state came from starting with parallel spins."]}, "run_times": {"relaxation_and_ground_state": ["The learned potential PET-MAD, first guess at the structure, which DFT may not use (10 atoms): 16 s on 4 vCPUs (AMD EPYC).", "r²SCAN single point, 5 runs (10 atoms): from 9 s (64 k-points, spin-polarised) to 22 s (676 k-points) on 4 vCPUs (AMD EPYC), summing to 71 s.", "r²SCAN relaxation, 2 runs (10 atoms, 6 steps): 11 s (324 k-points) and 14 s (676 k-points) on 16 vCPUs (AMD EPYC).", "r²SCAN single point with band energies (10 atoms, 507 k-points, bands at 175 k-points): 13 s on 16 vCPUs (AMD EPYC).", "r²SCAN single point with density of states (10 atoms, 162 k-points, 1,296-point k-mesh for the density of states): 20 s on 4 vCPUs (AMD EPYC).", "r²SCAN+SOC single point with density of states (10 atoms, 162 k-points, 1,296-point k-mesh for the density of states): 27 s on 16 vCPUs (AMD EPYC).", "Together these used 24 vCPU-minutes."]}}